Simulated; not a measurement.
{"subject": "A step of wet etching: the Si–Si bond of Si(OH)₃–SiH₃, attacked in water by water, with 3 further water molecules", "context": "The cluster is a free molecule that stands for one site of silicon, with no lattice to hold it. The etchant is met in rinses and every aqueous bath. Clusters and etchants are crossed systematically, so this needn't be a workable etch, and one step's rate isn't a film's etch rate.", "cluster_smiles": "O[Si:1](O)(O)[SiH3:2]", "etchant_smiles": "[OH2:3]", "numbered_atoms": "1 is the centre, 2 leaves it, and 3 or an atom like it attacks. Protons on N, O, S and halogens are free to move, so the names are of the starting forms.", "total_charge": 0, "method": {"search": "A learned potential (OrbMol-v2), with a correction for the solvent that we fitted to DFT, searched at random for the complexes, intermediates and saddles, with protons passing directly or by way of the other molecules. It kept only paths on which the named etchant breaks the named bond, though a water may bind the centre too, and which leave the cluster's other bonds whole. So an attack by another of the molecules, on another bond or on a capping group may be faster. Most of that search ran on a quicker network that we taught to copy the potential, which then refined the lowest. All structures are closed shells, so no path by way of radicals, or of the solid's own electrons and holes, was searched.", "structures_and_vibrations": "B3LYP-D4 in PySCF, in a C-PCM continuum of water with SMD's radii (but at least 2 Å for metals), then converged the lowest candidates, followed each saddle downhill to both its ends by relaxations in short steps, and gave the vibrations, by differences of its forces. Its basis is def2-SVP on H to F, and def2-TZVP on heavier atoms without the main groups' f functions, with diffuse functions on N, chalcogens and halogens. Every structure, vibration and energy here is from DFT or beyond. ", "energies": "Final energies are single points by PySCF, in the def2-TZVPD basis with density fitting, in SMD's continuum of water at 25 °C, with SMD18's radii for Br and I and at least 2 Å for each metal. Elements past Kr have def2's scalar-relativistic core potentials, and there is no other relativity, no spin–orbit coupling and no counterpoise correction. The second continuum is C-PCM, with 1.2 times the van der Waals radii (1.32 Å for H, and at least 2.4 Å for metals) and no surface tensions. The values in a vacuum are on the same structures. There most ions with two or more negative charges don't bind their last electrons, which only the basis holds in. CCSD(T) is a composite estimate of its basis limit in a vacuum, with ωB97M-V's solvation energy added: Hartree–Fock in quadruple zeta, MP2's correlation extrapolated from triple and quadruple zeta (both by PySCF), and Psi4's DLPNO-CCSD(T) less its local MP2 in triple zeta, with its normal cut-offs, but for a tight one on pairs and looser ones on triples. The bases are jun-cc-pV(n+d)Z for H, B to F and Al to Cl, cc-pwCVnZ for the d block, and aug-cc-pwCVnZ less its highest diffuse shell for the heavier p block, with core potentials from Cu on. The d block's outer cores and the heavier p block's d shells are correlated, and other cores are frozen. On 14 small reactions of ours, the local approximation was 0.014 eV (0.6% of their mean size) from canonical CCSD(T) on average, and at most 0.04 eV (3%), and bound every complex a little too weakly.", "charges_and_bond_orders": "Charges, Wiberg's bond orders (both in intrinsic atomic orbitals) and frontier levels are ωB97M-V's in SMD. Atoms are numbered by their lines in that point's own structure, and angles are in degrees.", "free_energies": "A free energy adds to each method's energy the zero-point and thermal terms of a rigid rotor and harmonic oscillator, with Grimme's free-rotor entropy for soft modes, at 1 mol/L. Each state is the lowest arrangement that was found for it, with no symmetry number or entropy of conformers, so values are for one bond. Changes of conformer and of hydrogen bonds, the moves of protons away from an intermediate's centre or within the reactants' and products' complexes, and a metal's uptake of water are all taken to be fast.", "barriers_and_rates": "The barrier is the largest rise in free energy along the path, from the separate reactants, their complex, or any intermediate that is reached before that rise's top. B3LYP-D4, with estimated thermal terms, judges which minima off the path are so reached. But where such a minimum seemed deep enough to raise the barrier, and its way in lay within about 30 kJ/mol of that top, ωB97M-V at 25 °C settles it for all methods. Every method's barrier is along the path that is lowest by ωB97M-V, which needn't be its own lowest. Rates are Eyring's, with no tunnelling or recrossing. The continuum is that of pure water at 25 °C at every temperature, which is a rough stand-in for a hot or concentrated bath, and its own entropy is counted in the energy. Bringing molecules together costs a gas's entropy here, so a barrier from the separate reactants probably grows too fast with temperature, by roughly 15 kJ/mol in 100 K, and these rates give no reliable activation energy."}, "known_errors": "These calculations missed their check against measurements, in every method. On 31 measured rates of molecules in water, ωB97M-V's barriers are 13 kJ/mol (17%) off on average, which is over a hundredfold in rate. It orders 49 of 53 clearly different pairs of molecules' rates rightly, but its differences are about as far off as the measured ones are large. Against 19 etch rates of Si, Ge and their compounds, each taken as one site's barrier, it's 27 kJ/mol (30%) off, and orders only 16 of 21 clear pairs rightly, so it doesn't predict selectivities. Its 22 activation energies are 30 kJ/mol (51%) too low on average. No molecule tested an oxidation, fluoride's attack on Si, or any bond of Si or Ge but Si–O, and nothing tested HfO₂, ZrO₂, a low-k film or any III–V compound but AlN. For Si–Si and Si–H bonds, ωB97M-V's barriers are 4 kJ/mol (5%) off on average against five etch rates of silicon, in baths with no oxidant. In our own tests, three new searches in place of the one, with an earlier and less thorough way of following them up, moved 102 barriers by 4 kJ/mol (6%) on average, 13 of them by over 10, and by at most 26. Converging and vibrating the structures again in a triple-zeta basis on every atom moved 21 smaller cases' barriers by 1.2 kJ/mol (1.4%) on average, and by at most 4. The forces leave out the grid's response. Adding it, on a finer grid, moved 34 structures' free energies by 0.3 kJ/mol on average (0.4% of a typical barrier), and by at most 3.", "separate_reactants": {"about": "The zero of every level is the cluster alone at 1 mol/L, and the etchant together with its waters at 13.8 mol/L, which is pure water's 55.3 shared among such clusters, each in the continuum.", "cluster": {"centre": "Si2", "centre's_charge": 1.56, "centre's_neighbours": [{"atoms": "Si2–Si5", "group": "SiH₃, which leaves", "length_ang": 2.341, "bond_order": 0.9, "charge": 0.3}, {"atoms": "Si2–O1", "group": "OH", "length_ang": 1.649, "bond_order": 0.74, "charge": -0.91, "hydrogen_bonds_accepted": 0, "angle_from_the_leaving_atom": 114}, {"atoms": "Si2–O3", "group": "OH", "length_ang": 1.648, "bond_order": 0.76, "charge": -0.91, "hydrogen_bonds_accepted": 0, "angle_from_the_leaving_atom": 105}, {"atoms": "Si2–O4", "group": "OH", "length_ang": 1.649, "bond_order": 0.74, "charge": -0.91, "hydrogen_bonds_accepted": 0, "angle_from_the_leaving_atom": 114}], "highest_filled_eV": -10.131, "lowest_empty_eV": 0.69}, "etchant_with_its_waters": {"molecules": "4 H₂O", "highest_filled_eV": -11.552}}, "mechanism": "associative: the centre takes a new group, and the bond breaks afterwards", "lowest_path_found": [{"point": "the reactants' complex", "molecules": "Si₂H₆O₃ + 4 H₂O", "free_energy_at_25_C_kJ_per_mol": {"ωB97M-V": 12.1, "PBE0-D3(BJ)": 9.2, "r²SCAN-D4": 8.9, "LC-ωPBE-D3(BJ)": 14.8, "CCSD(T)": 13.2, "ωB97M-V in C-PCM": 11.3}, "energy_without_thermal_terms_by_ωB97M-V_kJ_per_mol": -41.1, "centre": "Si2", "centre's_charge": 1.5, "centre's_neighbours": [{"atoms": "Si2–Si5", "group": "SiH₃, which leaves", "length_ang": 2.337, "bond_order": 0.93, "charge": 0.33}, {"atoms": "Si2–O1", "group": "OH", "length_ang": 1.65, "bond_order": 0.76, "charge": -0.94, "hydrogen_bonds_accepted": 0, "angle_from_the_leaving_atom": 109}, {"atoms": "Si2–O3", "group": "OH", "length_ang": 1.648, "bond_order": 0.76, "charge": -0.94, "hydrogen_bonds_accepted": 0, "angle_from_the_leaving_atom": 108}, {"atoms": "Si2–O4", "group": "OH", "length_ang": 1.651, "bond_order": 0.76, "charge": -0.94, "hydrogen_bonds_accepted": 0, "angle_from_the_leaving_atom": 109}]}, {"point": "saddle 1", "what": "Between the two ends of its descents, Si2–O7 forms.", "unstable_mode_per_cm": "104i", "that_mode_mostly_changes": ["Si2–O7"], "free_energy_at_25_C_kJ_per_mol": {"ωB97M-V": 54.2, "PBE0-D3(BJ)": 58.6, "r²SCAN-D4": 54.7, "LC-ωPBE-D3(BJ)": 57.9, "CCSD(T)": 59.6, "ωB97M-V in C-PCM": 56.3}, "energy_without_thermal_terms_by_ωB97M-V_kJ_per_mol": 5.3, "centre": "Si2", "centre's_charge": 1.52, "centre's_neighbours": [{"atoms": "Si2–Si5", "group": "SiH₃, which leaves", "length_ang": 2.342, "bond_order": 0.9, "charge": 0.29}, {"atoms": "Si2–O1", "group": "OH", "length_ang": 1.707, "bond_order": 0.65, "charge": -0.94, "hydrogen_bonds_accepted": 0, "angle_from_the_leaving_atom": 100}, {"atoms": "Si2–O3", "group": "OH", "length_ang": 1.668, "bond_order": 0.72, "charge": -0.91, "hydrogen_bonds_accepted": 0, "angle_from_the_leaving_atom": 119}, {"atoms": "Si2–O4", "group": "OH", "length_ang": 1.678, "bond_order": 0.69, "charge": -0.88, "hydrogen_bonds_accepted": 1, "angle_from_the_leaving_atom": 119}, {"atoms": "Si2–O7", "group": "OH₂", "length_ang": 2.246, "bond_order": 0.23, "charge": -0.76, "hydrogen_bonds_accepted": 0, "angle_from_the_leaving_atom": 83}]}, {"point": "intermediate 1", "what": "an adduct", "molecules": "Si₂H₈O₄ + 3 H₂O", "free_energy_at_25_C_kJ_per_mol": {"ωB97M-V": 44.8, "PBE0-D3(BJ)": 49.6, "r²SCAN-D4": 44.9, "LC-ωPBE-D3(BJ)": 48.6, "CCSD(T)": 50.5, "ωB97M-V in C-PCM": 46.4}, "energy_without_thermal_terms_by_ωB97M-V_kJ_per_mol": 1.1, "centre": "Si2", "centre's_charge": 1.52, "centre's_neighbours": [{"atoms": "Si2–Si5", "group": "SiH₃, which leaves", "length_ang": 2.343, "bond_order": 0.89, "charge": 0.29}, {"atoms": "Si2–O1", "group": "OH", "length_ang": 1.712, "bond_order": 0.65, "charge": -0.94, "hydrogen_bonds_accepted": 0, "angle_from_the_leaving_atom": 101}, {"atoms": "Si2–O3", "group": "OH", "length_ang": 1.666, "bond_order": 0.72, "charge": -0.91, "hydrogen_bonds_accepted": 0, "angle_from_the_leaving_atom": 120}, {"atoms": "Si2–O4", "group": "OH", "length_ang": 1.685, "bond_order": 0.68, "charge": -0.88, "hydrogen_bonds_accepted": 1, "angle_from_the_leaving_atom": 117}, {"atoms": "Si2–O9", "group": "OH₂", "length_ang": 2.175, "bond_order": 0.25, "charge": -0.74, "hydrogen_bonds_accepted": 0, "angle_from_the_leaving_atom": 80}], "imaginary_modes_counted_as_real_per_cm": ["43i", "6i"]}, {"point": "saddle 2", "what": "Between the two ends of its descents, Si2–Si5 breaks and H18 moves from O3 to O7.", "unstable_mode_per_cm": "132i", "that_mode_mostly_changes": ["Si2–Si5"], "free_energy_at_25_C_kJ_per_mol": {"ωB97M-V": 97.6, "PBE0-D3(BJ)": 94.2, "r²SCAN-D4": 89.8, "LC-ωPBE-D3(BJ)": 112.4, "CCSD(T)": 111.8, "ωB97M-V in C-PCM": 103.9}, "energy_without_thermal_terms_by_ωB97M-V_kJ_per_mol": 44.5, "centre": "Si2", "centre's_charge": 1.83, "centre's_neighbours": [{"atoms": "Si2–Si5", "group": "SiH₃, which leaves", "length_ang": 3.122, "bond_order": 0.3, "charge": -0.22}, {"atoms": "Si2–O1", "group": "OH", "length_ang": 1.649, "bond_order": 0.75, "charge": -0.9, "hydrogen_bonds_accepted": 0, "angle_from_the_leaving_atom": 82}, {"atoms": "Si2–O3", "group": "OH", "length_ang": 1.691, "bond_order": 0.63, "charge": -0.87, "hydrogen_bonds_accepted": 1, "angle_from_the_leaving_atom": 178}, {"atoms": "Si2–O4", "group": "OH", "length_ang": 1.664, "bond_order": 0.7, "charge": -0.88, "hydrogen_bonds_accepted": 1, "angle_from_the_leaving_atom": 82}, {"atoms": "Si2–O9", "group": "OH", "length_ang": 1.66, "bond_order": 0.71, "charge": -0.87, "hydrogen_bonds_accepted": 1, "angle_from_the_leaving_atom": 82}], "other_changing_bonds": [{"atoms": "O7–H18", "length_ang": 1.022, "bond_order": 0.66}]}, {"point": "intermediate 2", "what": "an intermediate with the bond broken and a new group on the centre", "molecules": "SiH₄O₄ + SiH₃⁻ + H₃O⁺ + 2 H₂O", "free_energy_at_25_C_kJ_per_mol": {"ωB97M-V": 71.2, "PBE0-D3(BJ)": 66.1, "r²SCAN-D4": 57.8, "LC-ωPBE-D3(BJ)": 85.1, "CCSD(T)": 86.1, "ωB97M-V in C-PCM": 79.6}, "energy_without_thermal_terms_by_ωB97M-V_kJ_per_mol": 31.7, "centre": "Si2", "centre's_charge": 1.96, "centre's_neighbours": [{"atoms": "Si2–Si5", "group": "SiH₃, which leaves", "length_ang": 4.217, "bond_order": 0, "charge": -0.22}, {"atoms": "Si2–O1", "group": "OH", "length_ang": 1.637, "bond_order": 0.75, "charge": -0.92, "hydrogen_bonds_accepted": 0, "angle_from_the_leaving_atom": 151}, {"atoms": "Si2–O3", "group": "OH", "length_ang": 1.624, "bond_order": 0.77, "charge": -0.92, "hydrogen_bonds_accepted": 1, "angle_from_the_leaving_atom": 42}, {"atoms": "Si2–O4", "group": "OH", "length_ang": 1.647, "bond_order": 0.7, "charge": -0.89, "hydrogen_bonds_accepted": 1, "angle_from_the_leaving_atom": 81}, {"atoms": "Si2–O8", "group": "OH", "length_ang": 1.634, "bond_order": 0.75, "charge": -0.92, "hydrogen_bonds_accepted": 0, "angle_from_the_leaving_atom": 93}], "imaginary_modes_counted_as_real_per_cm": ["22i"]}, {"point": "saddle 3", "what": "Between the two ends of its descents, H12 moves from O4 to Si5, H19 moves from O7 to O8 and H23 moves from O8 to O4.", "unstable_mode_per_cm": "800i", "that_mode_mostly_changes": ["Si5–H12", "O4–H12"], "free_energy_at_25_C_kJ_per_mol": {"ωB97M-V": 72.4, "PBE0-D3(BJ)": 66.2, "r²SCAN-D4": 55.2, "LC-ωPBE-D3(BJ)": 85.1, "CCSD(T)": 85.9, "ωB97M-V in C-PCM": 81.3}, "energy_without_thermal_terms_by_ωB97M-V_kJ_per_mol": 38.5, "centre": "Si2", "centre's_charge": 1.94, "centre's_neighbours": [{"atoms": "Si2–Si5", "group": "SiH₃, which leaves", "length_ang": 4.087, "bond_order": 0, "charge": -0.07}, {"atoms": "Si2–O1", "group": "OH", "length_ang": 1.661, "bond_order": 0.67, "charge": -0.88, "hydrogen_bonds_accepted": 1, "angle_from_the_leaving_atom": 94}, {"atoms": "Si2–O3", "group": "OH", "length_ang": 1.642, "bond_order": 0.75, "charge": -0.92, "hydrogen_bonds_accepted": 0, "angle_from_the_leaving_atom": 147}, {"atoms": "Si2–O4", "group": "OH", "length_ang": 1.608, "bond_order": 0.83, "charge": -0.96, "hydrogen_bonds_accepted": 1, "angle_from_the_leaving_atom": 42}, {"atoms": "Si2–O9", "group": "OH", "length_ang": 1.642, "bond_order": 0.75, "charge": -0.92, "hydrogen_bonds_accepted": 0, "angle_from_the_leaving_atom": 82}], "other_changing_bonds": [{"atoms": "O4–H12", "length_ang": 1.157, "bond_order": 0.47}, {"atoms": "Si5–H12", "length_ang": 1.927, "bond_order": 0.45}, {"atoms": "O7–H19", "length_ang": 1.038, "bond_order": 0.63}, {"atoms": "O8–H19", "length_ang": 1.511, "bond_order": 0.2}], "other_imaginary_modes_counted_as_real_per_cm": ["18i"]}, {"point": "the products' complex", "molecules": "SiH₄O₄ + SiH₄ + 3 H₂O", "free_energy_at_25_C_kJ_per_mol": {"ωB97M-V": -102.5, "PBE0-D3(BJ)": -85.1, "r²SCAN-D4": -98.7, "LC-ωPBE-D3(BJ)": -89.6, "CCSD(T)": -96.5, "ωB97M-V in C-PCM": -100.8}, "energy_without_thermal_terms_by_ωB97M-V_kJ_per_mol": -146.1, "centre": "Si2", "centre's_charge": 1.95, "centre's_neighbours": [{"atoms": "Si2–Si5", "group": "SiH₄, which leaves", "length_ang": 4.334, "bond_order": 0, "charge": 0.57}, {"atoms": "Si2–O1", "group": "OH", "length_ang": 1.629, "bond_order": 0.77, "charge": -0.94, "hydrogen_bonds_accepted": 0}, {"atoms": "Si2–O3", "group": "OH", "length_ang": 1.628, "bond_order": 0.77, "charge": -0.94, "hydrogen_bonds_accepted": 0}, {"atoms": "Si2–O4", "group": "OH", "length_ang": 1.635, "bond_order": 0.75, "charge": -0.92, "hydrogen_bonds_accepted": 0}, {"atoms": "Si2–O6", "group": "OH", "length_ang": 1.651, "bond_order": 0.7, "charge": -0.89, "hydrogen_bonds_accepted": 1}]}], "barrier": {"at_25_C_kJ_per_mol": {"ωB97M-V": 97.6, "PBE0-D3(BJ)": 94.2, "r²SCAN-D4": 89.8, "LC-ωPBE-D3(BJ)": 112.4, "CCSD(T)": 111.8, "ωB97M-V in C-PCM": 103.9}, "range_over_the_methods_kJ_per_mol": 22.6, "that_range_as_percent_of_ωB97M-V's_barrier": 23, "by_ωB97M-V_it_runs": "from the separate reactants to saddle 2", "its_parts_by_ωB97M-V_kJ_per_mol": {"energy_in_a_vacuum": 62.5, "the_continuum": -18.0, "zero_point_energy": 6.9, "thermal_enthalpy": -3.4, "minus_T_times_entropy": 49.5}, "the_same_rise_by_the_structures'_B3LYP-D4_kJ_per_mol": 107.5}, "rates": [{"celsius": 25, "barrier_by_ωB97M-V_kJ_per_mol": 97.6, "log10_of_the_rate_per_second_in_pure_water": {"ωB97M-V": -4.3, "PBE0-D3(BJ)": -3.7, "r²SCAN-D4": -2.9, "LC-ωPBE-D3(BJ)": -6.9, "CCSD(T)": -6.8, "ωB97M-V in C-PCM": -5.4}}, {"celsius": 80, "barrier_by_ωB97M-V_kJ_per_mol": 107.3, "log10_of_the_rate_per_second_in_pure_water": {"ωB97M-V": -3.0, "PBE0-D3(BJ)": -2.5, "r²SCAN-D4": -1.9, "LC-ωPBE-D3(BJ)": -5.2, "CCSD(T)": -5.1, "ωB97M-V in C-PCM": -3.9}}, {"celsius": 160, "barrier_by_ωB97M-V_kJ_per_mol": 121.7, "log10_of_the_rate_per_second_in_pure_water": {"ωB97M-V": -1.7, "PBE0-D3(BJ)": -1.3, "r²SCAN-D4": -0.8, "LC-ωPBE-D3(BJ)": -3.5, "CCSD(T)": -3.4, "ωB97M-V in C-PCM": -2.5}}], "another_path": {"mechanism": "associative: the centre takes a new group, and the bond breaks afterwards", "points": ["the reactants' complex", {"point": "saddle 4", "what": "Between the two ends of its descents, Si2–O7 forms, H18 moves from O7 to O9 and H23 moves from O9 to O8.", "unstable_mode_per_cm": "662i", "that_mode_mostly_changes": ["O8–H23", "O9–H23"], "free_energy_at_25_C_kJ_per_mol": {"ωB97M-V": 91.6, "PBE0-D3(BJ)": 83.8, "r²SCAN-D4": 74.0, "LC-ωPBE-D3(BJ)": 90.9, "CCSD(T)": 102.4, "ωB97M-V in C-PCM": 96.6}, "energy_without_thermal_terms_by_ωB97M-V_kJ_per_mol": 36.0, "note": "By ωB97M-V, with the thermal terms, it lies under a neighbouring minimum, and so is no barrier from that side.", "centre": "Si2", "centre's_charge": 1.53, "centre's_neighbours": [{"atoms": "Si2–Si5", "group": "SiH₃, which leaves", "length_ang": 2.367, "bond_order": 0.86, "charge": 0.24}, {"atoms": "Si2–O1", "group": "OH", "length_ang": 1.777, "bond_order": 0.57, "charge": -0.96, "hydrogen_bonds_accepted": 0, "angle_from_the_leaving_atom": 93}, {"atoms": "Si2–O3", "group": "OH", "length_ang": 1.706, "bond_order": 0.65, "charge": -0.87, "hydrogen_bonds_accepted": 1, "angle_from_the_leaving_atom": 123}, {"atoms": "Si2–O4", "group": "OH", "length_ang": 1.709, "bond_order": 0.65, "charge": -0.89, "hydrogen_bonds_accepted": 1, "angle_from_the_leaving_atom": 120}, {"atoms": "Si2–O7", "group": "OH", "length_ang": 1.817, "bond_order": 0.49, "charge": -0.86, "hydrogen_bonds_accepted": 1, "angle_from_the_leaving_atom": 89}], "other_changing_bonds": [{"atoms": "O7–H18", "length_ang": 1.468, "bond_order": 0.22}, {"atoms": "O8–H23", "length_ang": 1.233, "bond_order": 0.4}, {"atoms": "O9–H18", "length_ang": 1.049, "bond_order": 0.61}, {"atoms": "O9–H23", "length_ang": 1.189, "bond_order": 0.44}]}, {"point": "intermediate 3", "what": "an adduct", "molecules": "Si₂H₇O₄⁻ + H₃O⁺ + 2 H₂O", "free_energy_at_25_C_kJ_per_mol": {"ωB97M-V": 93.5, "PBE0-D3(BJ)": 88.2, "r²SCAN-D4": 79.8, "LC-ωPBE-D3(BJ)": 94.9, "CCSD(T)": 102.5, "ωB97M-V in C-PCM": 98.5}, "energy_without_thermal_terms_by_ωB97M-V_kJ_per_mol": 29.1, "centre": "Si2", "centre's_charge": 1.53, "centre's_neighbours": [{"atoms": "Si2–Si5", "group": "SiH₃, which leaves", "length_ang": 2.369, "bond_order": 0.86, "charge": 0.24}, {"atoms": "Si2–O1", "group": "OH", "length_ang": 1.778, "bond_order": 0.57, "charge": -0.96, "hydrogen_bonds_accepted": 0, "angle_from_the_leaving_atom": 93}, {"atoms": "Si2–O3", "group": "OH", "length_ang": 1.72, "bond_order": 0.63, "charge": -0.85, "hydrogen_bonds_accepted": 1, "angle_from_the_leaving_atom": 124}, {"atoms": "Si2–O4", "group": "OH", "length_ang": 1.711, "bond_order": 0.65, "charge": -0.88, "hydrogen_bonds_accepted": 1, "angle_from_the_leaving_atom": 121}, {"atoms": "Si2–O7", "group": "OH", "length_ang": 1.792, "bond_order": 0.53, "charge": -0.9, "hydrogen_bonds_accepted": 1, "angle_from_the_leaving_atom": 90}]}, {"point": "saddle 5", "what": "Between the two ends of its descents, Si2–Si5 breaks.", "unstable_mode_per_cm": "137i", "that_mode_mostly_changes": ["Si2–Si5"], "free_energy_at_25_C_kJ_per_mol": {"ωB97M-V": 102.8, "PBE0-D3(BJ)": 99.2, "r²SCAN-D4": 94.4, "LC-ωPBE-D3(BJ)": 117.0, "CCSD(T)": 117.1, "ωB97M-V in C-PCM": 109.9}, "energy_without_thermal_terms_by_ωB97M-V_kJ_per_mol": 48.0, "centre": "Si2", "centre's_charge": 1.81, "centre's_neighbours": [{"atoms": "Si2–Si5", "group": "SiH₃, which leaves", "length_ang": 3.059, "bond_order": 0.34, "charge": -0.2}, {"atoms": "Si2–O1", "group": "OH", "length_ang": 1.67, "bond_order": 0.7, "charge": -0.88, "hydrogen_bonds_accepted": 1, "angle_from_the_leaving_atom": 83}, {"atoms": "Si2–O3", "group": "OH", "length_ang": 1.685, "bond_order": 0.65, "charge": -0.89, "hydrogen_bonds_accepted": 1, "angle_from_the_leaving_atom": 177}, {"atoms": "Si2–O4", "group": "OH", "length_ang": 1.675, "bond_order": 0.68, "charge": -0.86, "hydrogen_bonds_accepted": 1, "angle_from_the_leaving_atom": 83}, {"atoms": "Si2–O9", "group": "OH", "length_ang": 1.653, "bond_order": 0.75, "charge": -0.9, "hydrogen_bonds_accepted": 0, "angle_from_the_leaving_atom": 83}]}, "intermediate 2", "saddle 3", "the products' complex"], "barrier_at_25_C_kJ_per_mol": {"ωB97M-V": 102.8, "PBE0-D3(BJ)": 99.2, "r²SCAN-D4": 94.4, "LC-ωPBE-D3(BJ)": 117.0, "CCSD(T)": 117.1, "ωB97M-V in C-PCM": 109.9}}, "net_reaction": {"about": "That bond's reaction with the neutral reagent, between separate molecules in the continuum with no explicit water, each at 1 mol/L but for water, which is pure. Against eight measured equilibria, ωB97M-V's net reactions are 28 kJ/mol (109%) too favourable for the four in which HF replaces a borate's OH, and 6 (47%) off on average for the rest.", "smiles": "O + O[Si](O)(O)[SiH3] >> O[Si](O)(O)O + [SiH4]", "free_energy_at_25_C_kJ_per_mol": {"ωB97M-V": -129.6, "PBE0-D3(BJ)": -109.9, "r²SCAN-D4": -124.5, "LC-ωPBE-D3(BJ)": -115.9, "CCSD(T)": -125.7, "ωB97M-V in C-PCM": -133.7}, "energy_without_thermal_terms_by_ωB97M-V_kJ_per_mol": -115.5}, "other_saddles_or_held_points": {"about": "These are the structures' own B3LYP-D4 energies, with no thermal terms, above the reactants' complex. None is on the paths above.", "list": [{"between": ["the products' complex", "intermediate 3"], "is_a_saddle": true, "energy_kJ_per_mol": 111.6, "changing_bonds_ang": ["Si–Si 3.05"]}]}, "starts_in_the_search": 9149, "series": ["Si–SiH₃, with OH or SiH₃ on the centre, in which what changes is the number of SiH₃ groups on the centre", "Si–SiH₃, with H or OH on the centre, in which what changes is the number of OH groups on the centre", "Si–SiH₃, with OH or F on the centre, in which what changes is the number of F groups on the centre", "M(OH)₃–M′H₃, in which what changes is the elements M and M′", "Si(OH)₃ bound to a larger piece of Si or SiGe, in which what changes is the group that leaves", "Si(OH)₃ bound to a substituted Si, in which what changes is the group that leaves", "Si(OH)₃ bound to a dopant, in which what changes is the group that leaves", "Si(OH)₃–SiH₃ with each etchant"], "structures_ang": {"the separate cluster": ["O -1.732 -1.015 0.006", "Si -0.203 -0.495 -0.323", "O 0.936 -1.598 0.124", "O -0.298 -0.325 -1.960", "Si 0.374 1.481 0.791", "H -1.951 -1.254 0.920", "H 0.886 -2.505 -0.220", "H 0.492 -0.037 -2.441", "H 0.319 1.281 2.263", "H -0.574 2.564 0.421", "H 1.750 1.904 0.418"], "the reactants' complex": ["O -0.580 -0.869 1.411", "Si 0.352 0.488 1.518", "O -0.345 1.744 0.711", "O 1.863 0.183 0.926", "Si 0.530 1.093 3.769", "O 1.604 -0.375 -1.752", "O -0.257 -2.221 -0.950", "O -2.301 -0.772 -2.110", "O -0.548 1.293 -1.973", "H -0.486 -1.437 0.607", "H -0.458 1.661 -0.270", "H 1.930 -0.019 -0.039", "H 1.284 2.367 3.915", "H 1.242 0.038 4.539", "H -0.818 1.278 4.368", "H 2.277 -0.388 -2.448", "H 0.936 0.305 -2.015", "H -1.270 0.620 -2.091", "H 0.517 -1.740 -1.331", "H -3.023 -0.679 -1.470", "H -1.671 -1.408 -1.695", "H -0.725 2.002 -2.609", "H -0.053 -3.166 -1.010"], "saddle 1": ["O 2.129 1.759 1.124", "Si 0.881 0.607 0.947", "O 1.265 -0.473 2.159", "O 1.326 0.148 -0.605", "Si -1.002 1.972 1.219", "O -0.338 0.383 -2.797", "O -0.667 -0.987 0.615", "O -2.489 -0.461 -1.358", "O 0.648 -3.232 -0.256", "H 2.128 2.285 1.937", "H 2.088 -0.249 2.620", "H 2.147 0.579 -0.894", "H -2.185 1.275 1.789", "H -0.672 3.117 2.113", "H -1.403 2.541 -0.098", "H 0.289 0.270 -2.043", "H -0.055 -0.263 -3.461", "H -0.213 -1.815 0.322", "H -1.354 -0.806 -0.075", "H 1.529 -2.942 -0.544", "H -3.073 0.291 -1.177", "H 0.824 -3.883 0.442", "H -1.801 -0.114 -1.980"], "intermediate 1": ["O -2.220 2.054 0.071", "Si -1.122 0.766 0.325", "O -2.198 -0.448 -0.057", "O 0.015 1.122 -0.866", "Si -0.491 1.127 2.552", "O 2.797 -0.359 0.373", "O 0.719 -0.678 -2.842", "O -0.070 -2.831 -1.353", "O 0.152 -0.972 0.628", "H -1.946 2.928 0.382", "H -3.082 -0.114 -0.273", "H -0.185 1.947 -1.335", "H 0.977 0.989 2.752", "H -1.161 0.140 3.444", "H -0.880 2.486 3.029", "H 3.291 -0.417 1.207", "H 2.868 0.573 0.113", "H 0.518 -0.016 -2.139", "H 1.684 -0.656 -2.940", "H 0.203 -2.139 -2.007", "H -0.984 -3.053 -1.585", "H 1.117 -0.757 0.561", "H -0.002 -1.691 -0.040"], "saddle 2": ["O -1.573 -2.012 1.202", "Si -0.683 -0.854 0.438", "O -1.264 -1.089 -1.132", "O 0.929 -1.162 0.164", "Si 0.338 -0.306 3.337", "O -0.929 2.497 -1.605", "O -0.226 0.432 -2.939", "O 2.125 -0.192 -2.143", "O -1.130 0.742 0.532", "H -1.390 -2.088 2.152", "H -1.378 -2.008 -1.418", "H 1.476 -1.077 0.963", "H -0.237 -1.158 4.455", "H 0.115 1.068 3.946", "H 1.816 -0.467 3.653", "H -0.227 3.145 -1.435", "H -0.459 1.344 -2.520", "H -0.706 -0.227 -2.323", "H 0.767 0.261 -2.724", "H 2.707 0.556 -1.934", "H 1.822 -0.544 -1.272", "H -1.020 1.980 -0.769", "H -0.874 1.158 1.371"], "intermediate 2": ["O -2.770 -0.363 1.752", "Si -2.095 -0.038 0.297", "O -0.867 1.006 0.493", "O -1.474 -1.381 -0.426", "Si 0.881 1.787 -2.068", "O 1.170 -1.651 -1.034", "O 2.346 -1.280 1.126", "O -3.295 0.483 -0.682", "O 1.060 0.515 2.321", "H -2.195 -0.589 2.498", "H -0.320 1.308 -0.351", "H -2.062 -2.109 -0.680", "H 0.295 2.229 -3.402", "H 1.646 0.570 -2.606", "H 2.067 2.740 -2.031", "H 1.351 -0.877 -1.606", "H 1.844 -1.451 0.198", "H 1.827 -0.527 1.650", "H 2.302 -2.098 1.651", "H -3.838 1.236 -0.404", "H 0.200 -1.598 -0.844", "H 0.339 0.771 1.688", "H 1.589 1.316 2.460"], "saddle 3": ["O 1.061 1.614 -0.320", "Si -0.325 1.974 0.523", "O -1.065 3.307 -0.084", "O -1.342 0.743 0.338", "Si -0.773 -1.836 1.932", "O 1.784 -2.490 -0.845", "O 1.042 -0.354 -2.050", "O -1.494 -0.452 -2.081", "O 0.199 2.232 2.057", "H 1.822 2.215 -0.287", "H -0.618 4.164 -0.012", "H -1.138 -0.220 0.946", "H 0.442 -2.650 1.500", "H -1.792 -2.956 1.976", "H -0.448 -1.724 3.409", "H 1.364 -1.203 -1.565", "H 2.730 -2.502 -0.625", "H 1.151 0.415 -1.406", "H 0.015 -0.441 -2.172", "H 1.321 -2.543 0.016", "H -1.913 0.115 -2.748", "H -0.435 2.560 2.713", "H -1.588 0.031 -1.216"], "the products' complex": ["O -2.471 -0.347 0.640", "Si -1.776 0.740 -0.354", "O -0.651 1.649 0.393", "O -2.914 1.726 -0.990", "Si 2.437 1.275 -1.215", "O -1.146 -0.123 -1.613", "O -0.556 -1.968 1.695", "O 0.706 0.392 2.345", "O 0.307 -2.415 -0.838", "H -1.876 -0.989 1.103", "H -0.104 1.228 1.112", "H -3.273 2.437 -0.438", "H 3.761 1.198 -1.884", "H 1.392 1.526 -2.237", "H 2.165 -0.011 -0.529", "H -0.652 0.356 -2.296", "H -0.167 -1.634 -1.201", "H -0.717 -2.759 2.232", "H 0.360 -0.524 2.223", "H 2.454 2.380 -0.228", "H 1.656 0.329 2.163", "H -0.180 -2.280 0.831", "H 1.247 -2.186 -0.914"], "saddle 4": ["O 1.445 1.677 1.378", "Si 0.059 0.858 0.624", "O 0.684 -0.628 1.183", "O 0.502 1.333 -0.957", "Si -1.530 2.120 1.843", "O 1.408 -0.679 -2.616", "O -1.306 -0.115 -0.076", "O 1.091 -2.484 -0.691", "O -1.310 -2.495 -0.877", "H 1.353 2.637 1.454", "H 1.462 -0.492 1.744", "H 1.252 1.947 -0.948", "H -2.774 2.413 1.071", "H -1.971 1.353 3.048", "H -1.030 3.432 2.354", "H 1.081 0.080 -2.070", "H 2.307 -0.432 -2.882", "H -1.390 -1.508 -0.527", "H -1.900 0.416 -0.627", "H 1.336 -1.903 -1.472", "H 1.086 -1.842 0.077", "H -1.729 -3.073 -0.218", "H -0.129 -2.616 -0.815"], "intermediate 3": ["O 1.451 1.682 1.397", "Si 0.080 0.877 0.600", "O 0.740 -0.620 1.130", "O 0.558 1.382 -0.964", "Si -1.524 2.113 1.829", "O 1.375 -0.680 -2.572", "O -1.240 -0.099 -0.118", "O 1.070 -2.389 -0.686", "O -1.458 -2.621 -0.859", "H 1.345 2.637 1.507", "H 1.526 -0.490 1.683", "H 1.310 1.993 -0.931", "H -2.758 2.419 1.046", "H -1.980 1.317 3.009", "H -1.037 3.414 2.379", "H 1.089 0.120 -2.056", "H 2.288 -0.501 -2.846", "H -1.480 -1.667 -0.542", "H -1.848 0.434 -0.649", "H 1.273 -1.792 -1.499", "H 1.014 -1.719 0.097", "H -1.875 -3.146 -0.159", "H 0.082 -2.662 -0.798"], "saddle 5": ["O -0.817 0.123 -1.405", "Si 0.277 -0.911 -0.681", "O -0.817 -1.823 0.218", "O 1.075 -0.311 0.664", "Si 2.316 0.809 -2.179", "O -1.756 -1.324 2.702", "O -2.056 1.817 0.460", "O -0.589 0.892 2.335", "O 0.936 -2.134 -1.576", "H -0.411 0.721 -2.054", "H -1.453 -2.343 -0.294", "H 1.844 0.235 0.434", "H 1.764 1.937 -3.032", "H 3.255 0.171 -3.185", "H 3.323 1.593 -1.356", "H -1.337 -1.900 3.361", "H -1.431 -1.642 1.818", "H -1.889 2.739 0.206", "H -1.699 1.271 -0.280", "H -1.101 0.036 2.625", "H 0.161 0.518 1.774", "H 1.609 -1.838 -2.207", "H -1.202 1.363 1.650"]}, "run_times": ["search by a learned potential (OrbMol-v2) plus a model of solvation, 3 runs (11 to 23 atoms): 36 to 1,400 s each on 16 vCPUs (AMD EPYC).", "convergence of saddles, with the descents to their ends, by B3LYP-D4 in C-PCM water, in PySCF, 6 runs (23 atoms): 302 to 769 s each on 8 vCPUs (AMD EPYC, Intel Xeon).", "relaxation of the lowest candidates by B3LYP-D4 in C-PCM water, in PySCF, 6 runs (23 atoms): 64 to 403 s each on 8 vCPUs (AMD EPYC).", "vibrations by B3LYP-D4 in C-PCM water, in PySCF, 10 runs (23 atoms): 410 to 637 s each on 16 vCPUs (AMD EPYC, Intel Xeon).", "relaxation of the lowest candidates by B3LYP-D4 in C-PCM water, in PySCF, 5 runs (3 to 12 atoms): 15 to 133 s each on 4 vCPUs (AMD EPYC).", "vibrations by B3LYP-D4 in C-PCM water, in PySCF, 5 runs (3 to 12 atoms): 7 to 235 s each on 4 vCPUs (AMD EPYC, Intel Xeon).", "search by a learned potential (OrbMol-v2) plus a model of solvation, 3 runs (3 to 9 atoms): 10 to 208 s each on 4 vCPUs (AMD EPYC).", "def2-TZVPD single points in PySCF, in four functionals in SMD water, and in ωB97M-V also in C-PCM and a vacuum, 15 runs (3 to 23 atoms): 18 to 564 s each on 4 vCPUs (AMD EPYC, Intel Xeon)."]}